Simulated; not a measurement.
{"formula": "RhNb5Te12", "space_group": "C2/m", "property": "relaxed structure and formation energy", "method": {"name": "r²SCAN+rVV10", "program": "dft", "known_error": "On layered crystals in our tests, it missed measured formation enthalpies by 0.08 eV per atom and volumes by 1.9% on average. Its competing phases and elements may have used any of our builds. Put on one zero, their energies agreed within 0.13 meV per atom in nine of ten, but about one magnetic run in fifty ended in another state."}, "notes": ["A learned potential took the relaxation's first steps, and DFT finished it. No distortion of lower symmetry was looked for, except any that an order of spins or orbitals brings, so the crystal may be unstable against one.", "The values with spin–orbit coupling rest on a further run, with no atom moved and the spins started along c. All the others leave it out.", "The hull is built from a list of measured and predicted phases of these elements, in the same method. Most of those were relaxed by a learned potential and then loosely by DFT, which in a few left the potential's cell as it was.", "In our tests the cohesive energies of 22 transition metals missed by 0.4 eV per atom on average, and a compound carries its elements' errors in proportion.", "The states at the Fermi level are averaged over about 0.1 eV.", "A label such as Nb1 counts that element's sites, in the structure's order.", "The formation energy is relative to fcc Rh, bcc Nb and trigonal Te.", "Our list of phases has no other structure of this formula, so none was compared."], "caution": "Some of these results are doubtful; see the notes after them.", "structure": {"cell": {"a": 6.317, "b": 11.158, "c": 14.03, "beta": 97.63}, "sites": [["Rh", "2a", 0, 0, 0], ["Nb", "2d", 0, 0.5, 0.5], ["Nb", "4g", 0, 0.3649, 0], ["Nb", "4h", 0, 0.1664, 0.5], ["Te", "4i", 0.1277, 0, 0.3695], ["Te", "4i", 0.2616, 0, 0.8606], ["Te", "8j", 0.1254, 0.333, 0.3688], ["Te", "8j", 0.1896, 0.1707, 0.1195]], "relaxed_in": "r²SCAN+rVV10", "before_relaxation": {"source": "a calculated one from the Alexandria database", "space_group": "C2/m", "cell": {"a": 6.288, "b": 11.156, "c": 14.776, "beta": 97.05}, "sites": [["Rh", "2a", 0, 0, 0], ["Nb", "2d", 0, 0.5, 0.5], ["Nb", "4g", 0, 0.3638, 0], ["Nb", "4h", 0, 0.1668, 0.5], ["Te", "4i", 0.1285, 0, 0.3739], ["Te", "4i", 0.2649, 0, 0.8654], ["Te", "8j", 0.1276, 0.3333, 0.3735], ["Te", "8j", 0.1867, 0.1712, 0.1156]]}}, "values": {"formation_energy_eV_per_atom": -0.479, "energy_above_hull_meV_per_atom": 59, "cohesive_energy_eV_per_atom": 4.35, "band_gap_eV": 0.0, "states_at_fermi_level_per_eV_per_atom": 0.44, "unenhanced_sommerfeld_coefficient_mJ_per_K2_per_mol_of_atoms": 1.03, "density_g_per_cm3": 7.11, "volume_Å3_per_atom": 27.23, "magnetic_order": "ferromagnetic", "kind_of_order_is_decided_in_this_method": false, "net_moment_μB_per_formula_unit": 1.07, "formation_energy_with_spin_orbit_eV_per_atom": -0.476, "band_gap_with_spin_orbit_eV": 0.0, "states_at_fermi_level_with_spin_orbit_per_eV_per_atom": 0.46, "dimensions_of_bonding": 2, "is_polar": false, "nearest_neighbours_Å": {"Rh–Te": 2.71, "Nb–Te": 2.75}, "neighbours": {"Rh": "6 Te (4 at 2.71 and 2 at 2.72 Å) [RhTe₆ octahedron, angles 79 to 101°]", "Nb1 and Nb3": "6 Te at 2.78 to 2.81 Å [NbTe₆ octahedron, angles 82 to 98°]", "Nb2": "6 Te (2 at 2.75, 2 at 2.77 and 2 at 2.90 Å) and 1 Nb at 3.01 Å [NbTe₆ octahedron, angles 79 to 114°]", "Te1 and Te3": "3 Nb at 2.78 to 2.81 Å", "Te2 and Te4": "1 Rh at 2.71 to 2.72 Å and 2 Nb at 2.75 to 2.90 Å"}, "shortest_distances_of_other_pairs_Å": {"Rh–Nb": 3.5}, "lowest_mixture_of_other_formulas": [{"formula": "NbTe2", "space_group": "C2/m", "share_of_atoms": 0.667, "formation_energy_eV_per_atom": -0.547, "structure_is_from": "the Materials Project"}, {"formula": "NbRhTe4", "space_group": "Pmn2_1", "share_of_atoms": 0.333, "formation_energy_eV_per_atom": -0.522, "structure_is_by_analogy": true}], "energy_above_that_mixture_meV_per_atom": 59}, "notes_on_the_results": {"notes": ["Through its 6 Te, Rh shares edges with 6 Nb. Through their 6 Te, Nb1 and Nb3 each share edges with 6 Nb. Through its 6 Te, Nb2 shares edges with 3 Rh and 3 Nb.", "The strongest bonds, judged by their lengths, form layers, and the shortest contact between those is Te–Te at 3.79 Å.", "The magnetic order is undecided, since the lowest states are too close to rank with confidence. DFT often gives a metal weak moments that the real one lacks, so this one's may not be real."]}, "run_times": {"relaxation_and_ground_state": ["The learned potential PET-MAD, first guess at the structure, which DFT may not use (18 atoms): 11 s on 4 vCPUs (AMD EPYC).", "r²SCAN+rVV10 single point, 24 runs: from 13 s (18 atoms, 75 k-points, light settings) to 5.0 min (72 atoms, 20 k-points, spin-polarised, light settings) on 16 vCPUs (Intel Xeon), summing to 34 min.", "r²SCAN+rVV10 relaxation, 8 runs: from 58 s (18 atoms, 80 k-points, spin-polarised, 8 steps) to 4.9 min (36 atoms, 128 k-points, spin-polarised, 4 steps) on 16 vCPUs, summing to 17 min.", "r²SCAN+rVV10 single point with band energies (18 atoms, 256 k-points, bands at 131 k-points, spin-polarised): 3.0 min on 16 vCPUs (Intel Xeon).", "r²SCAN+rVV10 single point with density of states (18 atoms, 45 k-points, 360-point k-mesh for the density of states, spin-polarised): 26 s on 16 vCPUs (AMD EPYC).", "r²SCAN+rVV10+SOC single point with density of states (18 atoms, 45 k-points, 360-point k-mesh for the density of states): 5.8 min on 16 vCPUs (Intel Xeon).", "Together these used 16 vCPU-hours."]}}